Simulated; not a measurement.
{"formula": "TmHBrCl", "space_group": "P6_3mc", "property": "refractive index and optical absorption", "method": {"name": "r²SCAN+rVV10 by independent particles, moved to HSE06's gap, without excitons, local fields, phonons or spin–orbit coupling", "program": "our DFT code", "known_error": "We have no test with 4f electrons held in the core, and in our tests on 54 other crystals with direct gaps over 1.2 eV, it missed the refractive index measured below the gap by 3% on average."}, "notes": ["Local fields would lower the index and the absorption most for light polarised perpendicular to its layers. In our tests on four layered semiconductors, that index less the one within the layers was 0.2 to 0.6 too high, so a large birefringence may be half the real one, and a small one many times too small or of the wrong sign. The 4f electrons of Tm are held in the core, so every transition from or to them is missing, and the real crystal can absorb light below these onsets.", "The onsets rest on HSE06's gap, which is too narrow in such halides, and leave out excitons, which lower a real edge and so take back part of that error. In our tests on five, that gap lay from 1.5 eV under the measured edge of absorption to 0.3 above it.", "The remaining notes are on the crystal's structure and ground state.", "Tm is calculated as trivalent, with its 4f electrons held in the core, so their moment and levels are left out. Its PAW file is pslibrary's, regenerated with an added f projector that was set by agreement with VASP.", "Tm's empty 4f level may really lie below the conduction band, and narrow the gap.", "The gap in r²SCAN+rVV10 is usually too narrow, unless a real 4f level lies inside it."], "structure": {"cell": {"a": 3.692, "c": 13.44}, "sites": [["Tm", "2a", 0, 0, 0], ["H", "2b", "1/3", "2/3", 0.0013], ["Br", "2b", "1/3", "2/3", 0.6421], ["Cl", "2b", "1/3", "2/3", 0.3727]], "relaxed_in": "r²SCAN+rVV10", "starting_structure": "a calculated one from the Open Quantum Materials Database"}, "values": {"refractive_index_at_long_wavelengths": 2.03, "electronic_permittivity": 4.11, "refractive_index_at_589_nm": 2.08, "refractive_index_at_589_nm_by_polarisation": {"across c": 2.11, "along c": 2.01}, "birefringence_at_long_wavelengths": 0.085, "birefringence_at_589_nm": 0.097, "abbe_number": 30, "onset_of_direct_absorption_at_1_per_μm_eV": 5.21, "onset_above_band_gap_eV": 0.14, "onset_of_direct_absorption_at_10_per_μm_eV": 5.31, "direct_absorption_at_589_nm_per_μm": 0, "efficiency_of_an_ideal_solar_cell_0.5_μm_thick_by_direct_absorption_percent": 0.0}, "ground_state": {"method": "r²SCAN+rVV10", "program": "our DFT code", "energy_above_hull_meV_per_atom": 2, "magnetic_order_without_4f_moments": "none"}, "notes_on_the_results": {"notes": ["Every transition is moved up by 0.58 eV, which makes the least direct gap 5.08 eV, as in HSE06. That is also its band gap, to within 0.02 eV.", "The transition across r²SCAN+rVV10's least direct gap, at Γ, is forbidden or nearly so: its Kane energy 2|p|²/m is under 0.01 eV. The first transition at that point whose mean Kane energy is 1 eV or more lies 0.19 eV higher.", "Some polarisation reaches 1 per μm at 5.20 eV, and at 5.38 eV all of them do, a spread of 0.17 eV. By axis, it is first reached at 5.20 eV across c and 5.38 eV along c.", "Up to 12 eV, the mean ε₂, smoothed by 0.1 eV, has peaks of 3.0 at 5.5 eV, 7.7 at 7.6 eV, 7.4 at 9.1 eV and 3.2 at 11.2 eV."]}, "run_times": {"this_property": ["Our DFT code, HSE06 single point with band energies (8 atoms, 50 k-points, bands at 2 k-points): 26 s on 16 vCPUs (Intel Xeon).", "Our DFT code, r²SCAN+rVV10 single point with independent-particle optics (8 atoms, 192 k-points, 68 bands, k·p interpolation between the k-points): 34 s on 4 vCPUs (Intel Xeon).", "Our DFT code, r²SCAN+rVV10 single point with independent-particle optics (8 atoms, 192 k-points, 1 k-point for the optics, 27 empty bands): 42 s on 4 vCPUs (Intel Xeon).", "Together these used 12 vCPU-minutes."]}}